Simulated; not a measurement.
{"formula": "LaTeF", "space_group": "P6_3/mmc", "property": "Seebeck coefficient against doping and temperature", "of": {"carriers": "holes"}, "method": {"name": "Boltzmann equation at a constant relaxation time, on HSE06's bands with spin–orbit coupling, as our own script fitted them to its levels and r²SCAN's", "program": "The DFT code and BoltzTraP2 26.3.1", "known_error": "In our only tests with gaps over 1 eV in r²SCAN, on three oxides and TiCoSb, whose gaps reach 2.2 eV, it fell short of all 14 measured coefficients, typically by a third. Our checks add no k-points between the lines that a note describes, so a value can occasionally be off by several times what they show, above all where many bands cross near an edge, as in a supercell."}, "notes": ["Each mass is that of one parabolic band with as many holes and the same conductivity or Seebeck coefficient.", "The values without an axis are for grains of all orientations side by side.", "While one sign of carrier conducts, the coefficient depends on how the relaxation time changes with energy, and not on its length. The second set of values has scattering in proportion to the density of states, which in doped crystals missed measurements by more, nearly always falling short, and sometimes had the wrong sign.", "Doping only moves the Fermi level in the static crystal's bands, which is crude at 10²¹ per cm³. Phonon drag and polarons are left out, and whether the crystal can be so doped or so heated isn't calculated.", "The remaining notes are on the crystal's structure and ground state.", "The gap in r²SCAN is typically 20 to 30% too narrow, by our tests.", "With spin–orbit coupling a gap in r²SCAN is usually too narrow, so it needn't be nearer the real one than the gap without."], "structure": {"cell": {"a": 4.312, "c": 9.073}, "sites": [["La", "2c", "1/3", "2/3", 0.25], ["Te", "2a", 0, 0, 0], ["F", "2d", "1/3", "2/3", 0.75]], "relaxed_in": "r²SCAN", "starting_structure": "a calculated one, made by putting other elements into a structure from the Materials Project or the Crystallography Open Database and relaxing it with the learned potential PET-OMat"}, "values": {"net_doping_per_cm3": [1e+18, 1e+19, 1e+20, 1e+21], "seebeck_coefficient_microvolt_per_K": {"300 K": [394, 206, 74, 38], "600 K": [504, 310, 149, 72], "900 K": [585, 390, 214, 104]}, "seebeck_coefficient_with_scattering_by_density_of_states_microvolt_per_K": {"300 K": [336, 149, 23, 15], "600 K": [428, 233, 70, 26], "900 K": [490, 294, 118, 38]}, "seebeck_coefficient_by_axis_microvolt_per_K": {"a": {"300 K": [391, 203, 70, 38], "600 K": [498, 304, 142, 73], "900 K": [577, 382, 207, 106]}, "c": {"300 K": [410, 222, 93, 38], "600 K": [534, 341, 177, 70], "900 K": [616, 420, 239, 98]}}, "conductivity_over_relaxation_time_1e18_per_ohm_m_s": {"300 K": [0.058, 0.56, 4.1, 28], "600 K": [0.045, 0.44, 3.7, 27], "900 K": [0.038, 0.37, 3.4, 27]}, "conductivity_over_relaxation_time_by_axis_1e18_per_ohm_m_s": {"a": {"300 K": [0.074, 0.71, 5.0, 30], "600 K": [0.056, 0.55, 4.4, 30], "900 K": [0.045, 0.45, 4.0, 30]}, "c": {"300 K": [0.026, 0.25, 2.3, 23], "600 K": [0.024, 0.24, 2.3, 23], "900 K": [0.023, 0.23, 2.3, 22]}}, "undoped_seebeck_coefficient_microvolt_per_K": {"600 K": -393, "900 K": -312}, "undoped_seebeck_coefficient_with_scattering_by_density_of_states_microvolt_per_K": {"600 K": -811, "900 K": -614}, "undoped_seebeck_coefficient_by_axis_microvolt_per_K": {"a": {"600 K": -209, "900 K": -196}, "c": {"600 K": -791, "900 K": -544}}, "undoped_conductivity_over_relaxation_time_1e18_per_ohm_m_s": {"600 K": 5e-06, "900 K": 0.00074}, "undoped_conductivity_over_relaxation_time_by_axis_1e18_per_ohm_m_s": {"a": {"600 K": 5.1e-06, "900 K": 0.00074}, "c": {"600 K": 4.7e-06, "900 K": 0.00075}}, "undoped_carriers_of_each_sign_per_cm3": {"600 K": 37000000000000.0, "900 K": 6100000000000000.0}, "fermi_level_below_the_valence_band_top_eV": {"300 K": [-0.05, 0.01, 0.13, 0.41], "600 K": [-0.17, -0.05, 0.1, 0.4], "900 K": [-0.32, -0.14, 0.06, 0.38]}, "conductivity_mass_in_electron_masses": {"300 K": [0.48, 0.51, 0.69, 1.0], "600 K": [0.62, 0.63, 0.76, 1.0], "900 K": [0.74, 0.75, 0.83, 1.0]}, "seebeck_mass_in_electron_masses": {"300 K": [0.46, 0.47, 0.55, 1.3], "600 K": [0.54, 0.55, 0.65, 1.2], "900 K": [0.68, 0.69, 0.78, 1.2]}, "highest_power_factor_over_relaxation_time_1e10_W_per_m_K2_s": {"300 K": 3.9, "600 K": 14, "900 K": 29}, "doping_at_that_power_factor_per_cm3": {"300 K": 1e+21, "600 K": 1e+21, "900 K": 1e+21}, "seebeck_coefficient_at_that_power_factor_microvolt_per_K": {"300 K": 38, "600 K": 72, "900 K": 104}, "with_a_coefficient_of_at_least_100_microvolt_per_K": {"highest_power_factor_over_relaxation_time_1e10_W_per_m_K2_s": {"300 K": 2.6, "600 K": 11}, "doping_at_that_power_factor_per_cm3": {"300 K": 2e+19, "600 K": 4e+20}, "seebeck_coefficient_at_that_power_factor_microvolt_per_K": {"300 K": 144, "600 K": 101}}, "gap_of_these_bands_eV": 1.36}, "ground_state": {"method": "r²SCAN", "program": "dft", "energy_above_hull_meV_per_atom": 9, "magnetic_order": "none"}, "notes_on_the_results": {"notes": ["The bands are r²SCAN's, corrected by a fit to HSE06's own levels at 55 k-points. Near the edges the fit misses a point that is left out of it by about 10 meV, on average.", "The bands have a gap of 1.36 eV, against a gap of 1.01 eV in r²SCAN with spin–orbit coupling. HSE06 places f bands only roughly, so these results would be unreliable if the narrow f bands of La lay near a band edge, which this calculation doesn't tell.", "Within 0.3 eV of their top, the valence bands have maxima at Γ (one valley) and at Γ (one valley, 0.27 eV lower).", "The sums count the calculated bands' states within 1.2 eV of the band edges, with BoltzTraP2's limit on the Fermi function's argument (fd._FD_XMAX) set to 60. For the second set, our script finds the mean squared velocity at each energy in bins of 0.005 meV, on up to eight randomly shifted k-meshes.", "BoltzTraP2 interpolated the bands from 144 k-points that symmetry leaves distinct, and misses further points near the edges by about 2 meV. The crystal's lattice planes lie up to 9.1 Å apart, so each k-point near a band edge was put on a line of 16 across the zone, at right angles to those planes. As a check, the sums were repeated with lines of half as many, and with a Fourier series that is smoother from one line to the next, each time with other random shifts. That changes the given tables of Seebeck coefficients and conductivities by 1% or less, with a coefficient's size taken as at least 86 μV/K and at most 500.", "The undoped values hang on the gap, and the coefficient above all on the assumption that electrons and holes have the same relaxation time. At 600 and 900 K they hold only for a perfect crystal, since a real one's defects can outnumber so few carriers. At 300 K so few carriers cross the gap that they aren't given.", "The highest power factor is sought among the dopings of 10¹⁷ to 10²¹ per cm³ that give the coefficient the carriers' own sign, and leave the Fermi level within 0.5 eV of the gap. At 600 and 900 K it is still rising at one of those limits. At 300 and 600 K its coefficient is under 100 μV/K in size, so the carriers' own conduction of heat would leave a poor thermoelectric.", "The remaining notes are on the crystal's structure and ground state.", "The crystal lies 9 meV per atom above another structure of this formula, one from OQMD in space group P-6m2."]}, "run_times": {"this_property": ["r²SCAN+SOC single point with band energies, 2 runs (6 atoms, 81 k-points): 12 s (bands at 38 k-points) and 22 s (bands at 36 k-points) on 16 vCPUs (Intel Xeon).", "r²SCAN+SOC single point with band energies, 4 runs (6 atoms, 81 k-points): from 15 s (bands at 3 k-points) to 18 s (bands at 4 k-points) on 4 vCPUs (Intel Xeon), summing to 66 s.", "Gaussian-process model of a hybrid's correction to the bands, 4 runs: 1 to 2 s each on 4 vCPUs (AMD EPYC), summing to 6 s.", "HSE06+SOC single point with band energies, 3 runs (6 atoms, 50 k-points, light settings): from 41 s (bands at 16 k-points) to 2.8 min (bands at 20 k-points) on 16 vCPUs, summing to 4.3 min.", "r²SCAN+SOC single point with band energies (6 atoms, 81 k-points, bands at 84 k-points): 20 s on 16 vCPUs (Intel Xeon).", "BoltzTraP2, band interpolation and Boltzmann transport, 3 runs (6 atoms, 6 bands): from 6 s to 7 s (both of those: 144 irreducible k-points) on 4 vCPUs (AMD EPYC), summing to 20 s.", "BoltzTraP2, band interpolation and search for valleys (6 atoms, 6 bands, 66 irreducible k-points): 3 s on 4 vCPUs (AMD EPYC).", "Together these used 89 vCPU-minutes."]}}